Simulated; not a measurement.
{"formula": "Cs3Mg2HgCl9", "space_group": "P-3m1", "property": "effective masses", "method": {"name": "r²SCAN+rVV10 without spin–orbit coupling or phonons, as the bare bands' conductivity masses, averaged over each edge's carriers at 300 K", "program": "The DFT code and BoltzTraP2 26.3.1", "known_error": "In our tests against HSE06 with spin–orbit coupling, r²SCAN's mean masses were 8% off for the electrons of 12 semiconductors and 13% off for the holes of nine, which were mostly too light."}, "notes": ["A carrier's mass is the harmonic mean over directions.", "The distance to the next band is the least at one k-point, among the states within 0.1 eV of the edge.", "Spin–orbit coupling on its heavy atoms can change the masses markedly.", "Spin–orbit coupling splits a degenerate valence top, and can make the holes' density-of-states mass lighter.", "The remaining notes are on the crystal's structure and ground state.", "The gap of a halide in r²SCAN+rVV10 is typically 25 to 35% too narrow, by our tests."], "values": {"electron_mass_mₑ": 0.41, "electron_masses_by_direction_mₑ": {"in the ab plane": 0.38, "along c": 0.51}, "electron_density_of_states_mass_mₑ": 0.4, "effective_density_of_conduction_states_at_300_K_per_cm3": 6.5e+18, "conduction_bottom_at": "Γ", "distance_to_the_next_conduction_band_eV": 3.71, "hole_mass_mₑ": 2.7, "hole_masses_by_direction_mₑ": {"in the ab plane": 2.0, "along c": 6.7}, "hole_density_of_states_mass_mₑ": 10, "effective_density_of_valence_states_at_300_K_per_cm3": 8.2e+20, "valence_top_at": "A", "distance_to_the_next_valence_band_eV": 0.0}, "structure": {"cell": {"a": 7.236, "c": 8.88}, "sites": [["Cs", "1a", 0, 0, 0], ["Cs", "2d", "1/3", "2/3", 0.3364], ["Mg", "2d", "1/3", "2/3", 0.8425], ["Hg", "1b", 0, 0, 0.5], ["Cl", "3e", 0.5, 0, 0], ["Cl", "6i", 0.1719, 0.8281, 0.6749]], "relaxed_in": "r²SCAN+rVV10", "starting_structure": "a calculated one from the Alexandria database"}, "ground_state": {"method": "r²SCAN+rVV10", "program": "dft", "energy_above_hull_meV_per_atom": 16, "magnetic_order": "none"}, "notes_on_the_results": {"notes": ["Two bands meet at the valence top, to within 5 meV."]}, "run_times": {"this_property": ["r²SCAN+rVV10 single point with band energies, 6 runs (15 atoms, 36 k-points): from 4 s (bands at 24 k-points) to 28 s (bands at 253 k-points) on 16 vCPUs, summing to 1.7 min.", "BoltzTraP2, band interpolation and Boltzmann transport (15 atoms, 10 bands, 444 irreducible k-points): 9 s on 4 vCPUs (AMD EPYC).", "Together these used 28 vCPU-minutes."]}}